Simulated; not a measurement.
{"subject": "a clean grain boundary", "material": "Ir (fcc)", "boundary": "Σ37 (610)[001] symmetric tilt boundary", "method": "Plane-wave PAW DFT in our DFT code, at 0 K, without vibrations or spin–orbit coupling. The cell is a periodic bicrystal of 76 atoms, with two equivalent boundaries about 12 Å apart. r²SCAN relaxed its atoms (to 0.01 eV/Å, from a shaken start in place of the program's test for saddles) and its third vector, with the other two held at r²SCAN's bulk lattice. The boundary's energy is the bicrystal's excess over the perfect crystal, on the same k-points in the plane. The work of separation is the energy to part one boundary into two faces in the same repeat, so it has no plastic work and no larger reconstruction. The faces are as the cut leaves them, and may keep part of the boundary. r²SCAN relaxed the faces on a coarser mesh, and their energy is on the bicrystal's. The values in PBEsol and RPBE are single points on r²SCAN's structures, scaled evenly to each method's own bulk volume. The bicrystal's mesh has 78 k-points, a Gaussian smearing of 0.15 eV is extrapolated to none, and the smooth cutoff's middle is 570 eV in r²SCAN, 450 eV in PBEsol and 450 eV in RPBE. The search for lower electronic states was on for these energies.", "search": "Potentials only proposed the structures. 584 trials, many with annealing, varied the grains' slide and the boundary's number of atoms, in repeats of up to 2 coincidence cells. Most ran on the learned potential NEP89, and the learned potential PET-MAD ranked the best. The first two searches, which were independent, ended on the same energy. r²SCAN relaxed 5 candidates, and this is the lowest that ended soundly, or the simplest within 0.003 J/m² plus 0.7% of it. The cut is the weakest that the potential found among 63 flat and wavy ones, with the two weakest compared in r²SCAN.", "lab_check": "This sort missed its lab check, of clean boundaries in metals. The median of three of our higher-energy boundaries stood for a polycrystal. The energies were measured hot, and ours are at 0 K. Works of separation are unchecked.", "our_tests": "These are of samples from all our crystals. Of 62 boundaries searched again, about three times as long and from other seeds, 4 fell by 3 to 5% in energy and no other by over 1%. In 30, grains 1.7 times as thick changed the energy by 1.3% on average (at most 6.5%), and the excess volume by 0.03 Å (10% of its mean). Relaxing 13 again, with no symmetry and the program's own tolerances and test for saddles, left 12 within 0.5%, while one grain of the other transformed. On six, VASP's r²SCAN was within 3% of our DFT code's in the work of separation, and in the energy within 4%, or 0.003 J/m² for a twin of 0.02.", "geometry": {"relation": "The upper grain is the lower one turned by 180° about the boundary's normal.", "disorientation_deg": 18.9, "lower_grain's_directions": {"x": "[001]", "y": "[1-60]"}, "r²SCAN_lattice_constants_A": [3.845, 3.845, 3.845], "in_series": ["symmetric tilt about [001], at 18.9° (the tilt angle, which is 0° on (100))"]}, "boundary_energy_J_m2": {"r²SCAN": 1.894, "PBEsol": 2.046, "RPBE": 1.726}, "work_of_separation_J_m2": {"r²SCAN": 4.65, "PBEsol": 4.87, "RPBE": 3.76}, "agreement": "The methods agree on the sign of the boundary's energy, and span 17% of r²SCAN's value. The methods agree on the sign of the work of separation, and span 24% of r²SCAN's value.", "r²SCAN_form": {"about": "A bond joins atoms within 3.28 Å. An atom is disturbed if its nearest shells, of twelve or more atoms, lie, as a root mean square, over a tenth of the shortest bond from their places in either grain. A hole's radius is the distance from its middle to the nearest nucleus. Counts are for one boundary.", "excess_volume_A3_per_A2": 0.37, "repeat_in_coincidence_cells": 1, "repeat's_area_A2": 45.0, "the_boundary's_plane_is": "no mirror or glide plane", "disturbed_atoms_per_nm2": 28.9, "net_bonds_missing_per_nm2": 22.2, "bonds_cut_in_separation_per_nm2": 35.6, "shortest_distances_A": {"bicrystal": {"Ir–Ir": 2.35}, "bulk": {"Ir–Ir": 2.72}}, "roomiest_hole's_radius_A": {"bicrystal": 2.36, "bulk": 1.92}}, "r²SCAN_sites": {"about": "The 12 most disturbed of the boundary's unlike sites, and then the bulk's.", "columns": ["element", "height_over_the_boundary_A", "in_each_repeat", "bonds", "shortest_bond_A", "mean_bond_A", "voronoi_volume_A3", "bader_charge_e"], "rows": [["Ir", 0.98, 1, 9, 2.35, 2.71, 16.0, -0.05], ["Ir", -1.37, 1, 9, 2.35, 2.62, 14.9, -0.02], ["Ir", -0.73, 1, 10, 2.7, 2.83, 18.0, -0.01], ["Ir", -0.19, 1, 10, 2.57, 2.61, 13.6, -0.03], ["Ir", 1.15, 1, 10, 2.64, 2.71, 16.2, 0.02], ["Ir", -1.56, 1, 10, 2.58, 2.69, 15.7, -0.01], ["Ir", -0.08, 1, 12, 2.77, 2.85, 16.6, -0.03], ["Ir", 2.33, 1, 10, 2.55, 2.7, 15.6, 0.01], ["Ir", -1.91, 1, 11, 2.59, 2.69, 14.6, -0.01], ["Ir", 1.52, 1, 11, 2.6, 2.7, 14.8, 0.0], ["Ir", -0.17, 1, 12, 2.66, 2.73, 14.4, 0.01], ["Ir", 2.7, 1, 11, 2.59, 2.69, 14.6, 0.0], ["Ir", "bulk", null, 12, 2.72, 2.72, 14.2, 0.0]]}, "r²SCAN_other_forms": [{"repeat_in_coincidence_cells": 2, "boundary_energy_J_m2": 2.008, "excess_volume_A3_per_A2": 0.38}, {"repeat_in_coincidence_cells": 2, "boundary_energy_J_m2": 2.028, "excess_volume_A3_per_A2": 0.37}], "r²SCAN_structure": {"about": "The relaxed bicrystal, in Cartesian Å. One boundary lies at z = 12.38, and the other at about 0.", "cell": [[3.845, 0.0, 0.0], [1.922, 11.694, 0.0], [0.0, 0.0, 24.752]], "atoms": ["Ir 3.84 2.18 0.98", "Ir 1.92 0.26 1.15", "Ir 1.92 10.02 1.52", "Ir 3.84 8.02 1.77", "Ir 1.92 6.13 1.90", "Ir 3.84 4.34 2.33", "Ir 1.92 2.43 2.70", "Ir 3.84 0.51 3.02", "Ir 3.84 10.29 3.35", "Ir 1.92 8.38 3.63", "Ir 3.84 6.49 3.94", "Ir 1.92 4.63 4.22", "Ir 3.84 2.75 4.57", "Ir 1.92 0.83 4.89", "Ir 1.92 10.59 5.23", "Ir 3.84 8.72 5.53", "Ir 1.92 6.83 5.83", "Ir 3.84 4.94 6.18", "Ir 1.92 3.05 6.47", "Ir 3.84 1.16 6.74", "Ir 3.84 10.95 7.10", "Ir 1.92 9.00 7.43", "Ir 3.84 7.13 7.77", "Ir 1.92 5.29 8.10", "Ir 3.84 3.39 8.37", "Ir 1.92 1.47 8.63", "Ir 1.92 11.27 8.94", "Ir 3.84 9.33 9.30", "Ir 1.92 7.43 9.75", "Ir 3.84 5.59 10.11", "Ir 1.92 3.71 10.25", "Ir 3.84 1.75 10.46", "Ir 3.84 11.52 10.82", "Ir 1.92 9.69 11.01", "Ir 3.84 7.80 11.65", "Ir 1.92 2.01 12.19", "Ir 3.84 3.85 12.21", "Ir 1.92 5.85 12.30", "Ir 1.92 9.51 13.35", "Ir 3.84 11.44 13.52", "Ir 3.84 1.67 13.90", "Ir 1.92 3.68 14.14", "Ir 3.84 5.56 14.28", "Ir 1.92 7.35 14.71", "Ir 3.84 9.26 15.07", "Ir 1.92 11.19 15.39", "Ir 1.92 1.40 15.73", "Ir 3.84 3.32 16.00", "Ir 1.92 5.20 16.31", "Ir 3.84 7.06 16.60", "Ir 1.92 8.94 16.94", "Ir 3.84 10.86 17.26", "Ir 3.84 1.11 17.61", "Ir 1.92 2.98 17.91", "Ir 3.84 4.86 18.20", "Ir 1.92 6.76 18.55", "Ir 3.84 8.65 18.85", "Ir 1.92 10.54 19.12", "Ir 1.92 0.75 19.47", "Ir 3.84 2.69 19.81", "Ir 1.92 4.57 20.15", "Ir 3.84 6.41 20.47", "Ir 1.92 8.30 20.75", "Ir 3.84 10.22 21.01", "Ir 3.84 0.43 21.32", "Ir 1.92 2.36 21.67", "Ir 3.84 4.26 22.13", "Ir 1.92 6.10 22.48", "Ir 3.84 7.98 22.63", "Ir 1.92 9.94 22.84", "Ir 1.92 0.17 23.20", "Ir 3.84 2.00 23.38", "Ir 1.92 3.89 24.02", "Ir 3.84 9.68 24.56", "Ir 1.92 7.84 24.58", "Ir 3.84 5.85 24.67"]}, "run_times": ["search for the boundary's low forms, on the learned potential NEP89 (in LAMMPS) and the learned potential PET-MAD, 2 runs: 320 to 397 s each on 16 vCPUs (AMD EPYC).", "r²SCAN relaxation of the bulk, in our DFT code (1 atoms): 14 s on 16 vCPUs (AMD EPYC).", "r²SCAN relaxation of one form of the boundary, with single points of it and of the perfect crystal, in our DFT code, 3 runs (76 atoms): 452 to 510 s each on 16 vCPUs (AMD EPYC).", "r²SCAN relaxation of one form of the boundary, with single points of it and of the perfect crystal, in our DFT code, 2 runs (150 atoms): 642 to 700 s each on 32 vCPUs (AMD EPYC).", "r²SCAN single points of the bicrystal and the perfect crystal, in our DFT code (76 atoms): 1,604 s on 16 vCPUs (AMD EPYC).", "search for the weakest cut, on the learned potential PET-MAD (76 atoms): 87 s on 16 vCPUs (AMD EPYC).", "r²SCAN relaxation and single point of the cleaved cell, in our DFT code, 2 runs (76 atoms): 2,042 to 2,057 s each on 16 vCPUs (AMD EPYC).", "PBEsol relaxation of the bulk, in our DFT code (1 atoms): 16 s on 16 vCPUs (AMD EPYC).", "PBEsol single points of the bicrystal and the perfect crystal, in our DFT code (76 atoms): 602 s on 16 vCPUs (AMD EPYC).", "PBEsol single point of the cleaved cell, in our DFT code (76 atoms): 711 s on 16 vCPUs (AMD EPYC).", "RPBE relaxation of the bulk, in our DFT code (1 atoms): 12 s on 16 vCPUs (AMD EPYC).", "RPBE single points of the bicrystal and the perfect crystal, in our DFT code (76 atoms): 751 s on 16 vCPUs (AMD EPYC).", "RPBE single point of the cleaved cell, in our DFT code (76 atoms): 778 s on 16 vCPUs (AMD EPYC).", "r²SCAN single points of the bicrystal and the perfect crystal, in our DFT code, 2 runs (150 atoms): 3,889 to 3,909 s each on 32 vCPUs (AMD EPYC)."]}